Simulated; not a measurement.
{"formula": "AgCrSe2", "space_group": "P-3m1", "property": "Bader charges", "method": {"name": "r²SCAN, with Bader's analysis of the density", "program": "our DFT code", "known_error": "In our tests on over 100 crystals, our DFT code's and VASP's mean charges of an element differed by 0.01 e in the median, and by about 0.3 e at most, in perchlorates, where our DFT code's match a calculation with all the electrons."}, "notes": ["A Bader charge is not an oxidation state: in a salt it's usually smaller, and in an alloy it also counts how the atoms share the space.", "Our own script averages the atoms' charges, and gives any maximum of the density on a bond between two like atoms of a non-metal or metalloid to those atoms.", "The remaining notes are on the crystal's structure and ground state.", "The crystal lies 15 meV per atom above another structure of this formula, a measured one (COD 9012117) in space group R3m.", "r²SCAN can choose the wrong magnetic order, or give one to a crystal that really has none."], "caution": "The crystal's structure or ground state is in some doubt; see the notes after the results.", "structure": {"cell": {"a": 3.749, "c": 6.522}, "sites": [["Ag", "1a", 0, 0, 0], ["Cr", "1b", 0, 0, 0.5], ["Se", "2d", "1/3", "2/3", 0.2879]], "relaxed_in": "r²SCAN", "starting_structure": "a calculated one from the Open Quantum Materials Database"}, "values": {"mean_charges_e": {"Ag": 0.44, "Cr": 1.25, "Se": -0.85}, "mean_basin_volumes_Å3": {"Ag": 19.0, "Cr": 10.7, "Se": 24.8}}, "ground_state": {"method": "r²SCAN", "program": "our DFT code", "energy_above_hull_meV_per_atom": 15, "magnetic_order": "ferromagnetic"}, "notes_on_the_results": {"notes": ["The remaining notes are on the crystal's structure and ground state.", "The gap depends on the magnetic order: on the k-points of the final runs in r²SCAN, an order with opposed spins at +2.5 meV per Cr has a gap about 0.3 eV wider than the given order's.", "Calculated moments can open a gap as narrow as this crystal's in one that is really a metal, as r²SCAN's do in TaSe₂, though a real gap may also be wider."]}, "run_times": {"this_property": ["Our DFT code, r²SCAN single point with Bader charges (4 atoms, 576 k-points, spin-polarised): 27 s on 4 vCPUs (Intel Xeon)."]}}